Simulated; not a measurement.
{"formula": "Sr2MgMoO6", "space_group": "I4/m", "property": "Seebeck coefficient against doping and temperature", "of": {"carriers": "electrons"}, "method": {"name": "Boltzmann equation at a constant relaxation time, on r²SCAN's bands with spin–orbit coupling", "program": "The DFT code and BoltzTraP2 26.3.1"}, "notes": ["BoltzTraP2 interpolated the bands from 213 k-points that symmetry leaves distinct, and misses further points near the edges by about 1 meV.", "Each mass is that of one parabolic band with as many electrons and the same conductivity or Seebeck coefficient.", "The values without an axis are for grains of all orientations side by side.", "While one sign of carrier conducts, the coefficient depends on how the relaxation time changes with energy, and not on its length. The second set of values has scattering in proportion to the density of states, which in doped crystals missed measurements by more, nearly always falling short, and sometimes had the wrong sign.", "Doping only moves the Fermi level in the static crystal's bands, which is crude at 10²¹ per cm³. Phonon drag and polarons are left out, and whether the crystal can be so doped or so heated isn't calculated.", "The remaining notes are on the crystal's structure and ground state.", "A measured crystal that otherwise matches it is reported with a distortion to a lower symmetry, which the calculated one lacks.", "The gap in r²SCAN is typically 20 to 30% too narrow, by our tests."], "caution": "Some of these results are doubtful; see the notes after them.", "values": {"net_doping_per_cm3": [1e+18, 1e+19, 1e+20, 1e+21], "seebeck_coefficient_microvolt_per_K": {"300 K": [-633, -436, -246, -99], "600 K": [-739, -541, -345, -164], "900 K": [-790, -591, -394, -202]}, "seebeck_coefficient_with_scattering_by_density_of_states_microvolt_per_K": {"300 K": [-562, -365, -178, -44], "600 K": [-662, -464, -269, -98], "900 K": [-721, -523, -326, -140]}, "seebeck_coefficient_by_axis_microvolt_per_K": {"a": {"300 K": [-639, -442, -252, -104], "600 K": [-746, -548, -352, -170], "900 K": [-795, -597, -399, -207]}, "c": {"300 K": [-627, -429, -239, -93], "600 K": [-730, -532, -336, -157], "900 K": [-782, -584, -386, -196]}}, "conductivity_over_relaxation_time_1e18_per_ohm_m_s": {"300 K": [0.022, 0.22, 2.1, 19], "600 K": [0.019, 0.19, 1.8, 17], "900 K": [0.015, 0.15, 1.5, 14]}, "conductivity_over_relaxation_time_by_axis_1e18_per_ohm_m_s": {"a": {"300 K": [0.017, 0.17, 1.7, 16], "600 K": [0.016, 0.16, 1.6, 15], "900 K": [0.013, 0.13, 1.3, 12]}, "c": {"300 K": [0.03, 0.3, 2.9, 25], "600 K": [0.024, 0.24, 2.4, 21], "900 K": [0.019, 0.19, 1.9, 17]}}, "fermi_level_above_the_conduction_band_bottom_eV": {"300 K": [-0.12, -0.06, 0.0, 0.11], "600 K": [-0.31, -0.19, -0.07, 0.08], "900 K": [-0.53, -0.35, -0.17, 0.03]}, "conductivity_mass_in_electron_masses": {"300 K": [1.3, 1.3, 1.3, 1.5], "600 K": [1.5, 1.5, 1.5, 1.7], "900 K": [1.8, 1.8, 1.9, 2.0]}, "seebeck_mass_in_electron_masses": {"300 K": [3.0, 3.0, 3.0, 3.6], "600 K": [3.3, 3.3, 3.4, 3.5], "900 K": [3.3, 3.3, 3.3, 3.3]}, "highest_power_factor_over_relaxation_time_1e10_W_per_m_K2_s": {"300 K": 19, "600 K": 45, "900 K": 57}, "doping_at_that_power_factor_per_cm3": {"300 K": 8e+20, "600 K": 1e+21, "900 K": 1e+21}, "seebeck_coefficient_at_that_power_factor_microvolt_per_K": {"300 K": -112, "600 K": -164, "900 K": -202}, "gap_of_these_bands_eV": 2.56}, "structure": {"cell": {"a": 5.559, "c": 7.96}, "sites": [["Sr", "4d", 0, 0.5, 0.25], ["Mg", "2a", 0, 0, 0], ["Mo", "2b", 0, 0, 0.5], ["O", "4e", 0, 0, 0.259], ["O", "8h", 0.2239, 0.2946, 0]], "relaxed_in": "r²SCAN", "starting_structure": "a calculated one from the Materials Project"}, "ground_state": {"method": "r²SCAN", "program": "dft", "energy_above_hull_meV_per_atom": 0, "magnetic_order": "none"}, "notes_on_the_results": {"notes": ["The bands have a gap of 2.56 eV, against a gap of 2.57 eV without spin–orbit coupling.", "Within 0.3 eV of their bottom, the conduction bands have minima at the zone-boundary point k = (0.5, 0.5, 0) (2 valleys), at the zone-boundary point k = (0, 0, 1) (one valley, 0.06 eV higher) and at Γ (one valley, 0.20 eV higher). Here k is in the reciprocal axes of the conventional cell. Valleys with a barrier of under 15 meV between them count as one.", "The highest power factor is sought among the dopings of 10¹⁷ to 10²¹ per cm³ that give the coefficient the carriers' own sign, and leave the Fermi level within 0.5 eV of the gap. At 600 and 900 K it is still rising at one of those limits."], "on_the_method": {"known_error": "In our only tests with gaps over 1 eV in r²SCAN, on three oxides and TiCoSb, whose gaps reach 2.2 eV, it fell short of all 14 measured coefficients, typically by a third."}}, "run_times": {"this_property": ["r²SCAN+SOC single point with band energies, 2 runs (10 atoms, 4×4×4 k-mesh): 9 s (bands at 48 k-points) and 18 s (bands at 201 k-points) on 16 vCPUs (AMD EPYC).", "BoltzTraP2, band interpolation and Boltzmann transport (10 atoms, 12 bands, 213 irreducible k-points): 8 s on 4 vCPUs (AMD EPYC).", "BoltzTraP2, band interpolation and search for valleys (10 atoms, 12 bands, 213 irreducible k-points): 3 s on 4 vCPUs (AMD EPYC).", "Together these used 7.9 vCPU-minutes."]}}